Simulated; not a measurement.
{"material": "amorphous Nb₀.₅Sn₀.₅O₁.₃₇N₀.₅₉ on GaN", "family": "amorphous insulators on GaN and silicon carbide", "design": {"channel": "GaN", "host": "Sn", "guest": "Nb", "share": 0.5, "nitrogen": 0.3}, "what": "one periodic stack of amorphous Nb₀.₅Sn₀.₅O₁.₃₇N₀.₅₉ and GaN(0001), with two interfaces", "formula": "Ga120Nb19Sn19H18N145O57", "method": "Quenched from the melt with the learned potential PET-MAD, and partly relaxed in r²SCAN with the channel's inner planes held. The barriers use this stack's line-up, HSE06 edges for the channel, and dielectric-dependent PBE0 edges for the vibrating glass. The channel is two mirrored halves, whose backs are capped with hydrogen and face each other across a gap.", "check_against_measurements": {"summary": "Barriers for holes were compared with 18 photoemission values from three groups, mostly of simple oxides on GaN. A change of insulator within one group's values was 0.63 eV off, against 1.03 eV for predicting no change, but among the metal oxides alone it was hardly better than predicting no change. Barriers for electrons failed the same check (1.6 eV off, no better than no change), and oxynitrides, the interface's own dipole and the other properties are unchecked.", "properties": {"barrier for holes": {"bar": "missed, with an error in a change of 0.63 eV, where 0.5 was allowed and predicting no change gives 1.03", "least_change_taken_as_resolved": "0.65 eV"}}, "failed": {"barrier for electrons": "an error in a change of 1.63 eV, against a bar of 0.50 and 1.60 for predicting no change"}}, "known_limit": "Against 12 measured cases on GaN and SiC, ten of this method's conduction edges were within about 0.8 eV, as often high as low. MgO's was about 3 eV too low, and that of an oxide of Al and Ti 1.5 eV too high. So a change in the barrier for electrons between insulators was no better than predicting none.", "caveats": ["By our own rule, a cell is partly crystallised if its cations' strongest Bragg peak is over half a perfect crystal's. Glassy ones have 0.15 to 0.4 of it, and some lie between.", "The hybrid's gaps of these glasses can miss those of real films by about 2 eV either way. Silica's is 9.9 eV against a measured 8.9 (Afanas'ev and Stesmans, 2000), and MgO's barriers on GaN are 2.3 eV for holes and 0.1 for electrons, against a measured 1.2 and 2.8 (Supardan and colleagues, 2019)."], "quench_ps": 13.8, "partly_crystallised": false, "strongest_bragg_peak_of_the_cations": 0.225, "barriers_ev": {"electrons": 0.371, "holes": -0.292}, "r2scan_gap_at_one_k_point_ev": 1.329, "largest_force_left_ev_angstrom": 0.853, "structure_from_learned_potential": {"lattice_angstrom": [[9.567, 5.524, 0.0], [-9.567, 5.524, 0.0], [0.0, 0.0, 48.523]], "sites_fractional": [["Ga", 0.0022, 0.5019, 0.5792], ["Ga", 0.1691, 0.8376, 0.5782], ["Ga", 0.998, 0.0025, 0.5785], ["Ga", 0.1653, 0.3338, 0.579], ["Ga", 0.3309, 0.6676, 0.577], ["Ga", 0.332, 0.1694, 0.5767], ["Ga", 0.5004, 0.5026, 0.5784], ["Ga", 0.663, 0.8286, 0.5787], ["Ga", 0.4939, 0.0019, 0.5783], ["Ga", 0.6656, 0.3311, 0.5783], ["Ga", 0.831, 0.6672, 0.5711], ["Ga", 0.8248, 0.1601, 0.5793], ["N", 0.1638, 0.6685, 0.5649], ["N", 0.3307, 0.0026, 0.5639], ["N", 0.1633, 0.1687, 0.5645], ["N", 0.3312, 0.4993, 0.5653], ["N", 0.4986, 0.8351, 0.566], ["N", 0.5022, 0.3361, 0.5648], ["N", 0.665, 0.6666, 0.5634], ["N", 0.8286, 0.9972, 0.5654], ["N", 0.6641, 0.1653, 0.5651], ["N", 0.8346, 0.5001, 0.5661], ["N", 0.9998, 0.8351, 0.5656], ["N", 0.9947, 0.33, 0.5669], ["Ga", 0.1663, 0.667, 0.5246], ["Ga", 0.3335, 0.0006, 0.5242], ["Ga", 0.1663, 0.1674, 0.5245], ["Ga", 0.3328, 0.4993, 0.5248], ["Ga", 0.5002, 0.834, 0.525], ["Ga", 0.5004, 0.3338, 0.5247], ["Ga", 0.6646, 0.6667, 0.5234], ["Ga", 0.8327, 0.9998, 0.525], ["Ga", 0.6664, 0.166, 0.5247], ["Ga", 0.8335, 0.4981, 0.5242], ["Ga", 0.0021, 0.8357, 0.5241], ["Ga", 0.9993, 0.3321, 0.5254], ["N", 0.0, 0.5, 0.5115], ["N", 0.1667, 0.8333, 0.5115], ["N", 0.0, 0.0, 0.5115], ["N", 0.1667, 0.3333, 0.5115], ["N", 0.3333, 0.6667, 0.5115], ["N", 0.3333, 0.1667, 0.5115], ["N", 0.5, 0.5, 0.5115], ["N", 0.6667, 0.8333, 0.5115], ["N", 0.5, 0.0, 0.5115], ["N", 0.6667, 0.3333, 0.5115], ["N", 0.8333, 0.6667, 0.5115], ["N", 0.8333, 0.1667, 0.5115], ["Ga", 0.0, 0.5, 0.4712], ["Ga", 0.1667, 0.8333, 0.4712], ["Ga", 0.0, 0.0, 0.4712], ["Ga", 0.1667, 0.3333, 0.4712], ["Ga", 0.3333, 0.6667, 0.4712], ["Ga", 0.3333, 0.1667, 0.4712], ["Ga", 0.5, 0.5, 0.4712], ["Ga", 0.6667, 0.8333, 0.4712], ["Ga", 0.5, 0.0, 0.4712], ["Ga", 0.6667, 0.3333, 0.4712], ["Ga", 0.8333, 0.6667, 0.4712], ["Ga", 0.8333, 0.1667, 0.4712], ["N", 0.1667, 0.6667, 0.458], ["N", 0.3333, 1.0, 0.458], ["N", 0.1667, 0.1667, 0.458], ["N", 0.3333, 0.5, 0.458], ["N", 0.5, 0.8333, 0.458], ["N", 0.5, 0.3333, 0.458], ["N", 0.6667, 0.6667, 0.458], ["N", 0.8333, 1.0, 0.458], ["N", 0.6667, 0.1667, 0.458], ["N", 0.8333, 0.5, 0.458], ["N", 0.0, 0.8333, 0.458], ["N", 1.0, 0.3333, 0.458], ["Ga", 0.1667, 0.6667, 0.4177], ["Ga", 0.3333, 1.0, 0.4177], ["Ga", 0.1667, 0.1667, 0.4177], ["Ga", 0.3333, 0.5, 0.4177], ["Ga", 0.5, 0.8333, 0.4177], ["Ga", 0.5, 0.3333, 0.4177], ["Ga", 0.6667, 0.6667, 0.4177], ["Ga", 0.8333, 1.0, 0.4177], ["Ga", 0.6667, 0.1667, 0.4177], ["Ga", 0.8333, 0.5, 0.4177], ["Ga", 0.0, 0.8333, 0.4177], ["Ga", 1.0, 0.3333, 0.4177], ["N", 0.0, 0.5, 0.4045], ["N", 0.1667, 0.8333, 0.4045], ["N", 0.0, 0.0, 0.4045], ["N", 0.1667, 0.3333, 0.4045], ["N", 0.3333, 0.6667, 0.4045], ["N", 0.3333, 0.1667, 0.4045], ["N", 0.5, 0.5, 0.4045], ["N", 0.6667, 0.8333, 0.4045], ["N", 0.5, 0.0, 0.4045], ["N", 0.6667, 0.3333, 0.4045], ["N", 0.8333, 0.6667, 0.4045], ["N", 0.8333, 0.1667, 0.4045], ["Ga", 0.0, 0.5, 0.3641], ["Ga", 0.1667, 0.8333, 0.3641], ["Ga", 0.0, 0.0, 0.3641], ["Ga", 0.1667, 0.3333, 0.3641], ["Ga", 0.3333, 0.6667, 0.3641], ["Ga", 0.3333, 0.1667, 0.3641], ["Ga", 0.5, 0.5, 0.3641], ["Ga", 0.6667, 0.8333, 0.3641], ["Ga", 0.5, 0.0, 0.3641], ["Ga", 0.6667, 0.3333, 0.3641], ["Ga", 0.8333, 0.6667, 0.3641], ["Ga", 0.8333, 0.1667, 0.3641], ["N", 0.1667, 0.6667, 0.3509], ["N", 0.3333, 1.0, 0.3509], ["N", 0.1667, 0.1667, 0.3509], ["N", 0.3333, 0.5, 0.3509], ["N", 0.5, 0.8333, 0.3509], ["N", 0.5, 0.3333, 0.3509], ["N", 0.6667, 0.6667, 0.3509], ["N", 0.8333, 1.0, 0.3509], ["N", 0.6667, 0.1667, 0.3509], ["N", 0.8333, 0.5, 0.3509], ["N", 0.0, 0.8333, 0.3509], ["N", 1.0, 0.3333, 0.3509], ["H", 0.3333, 1.0, 0.3299], ["H", 0.1667, 0.1667, 0.3299], ["H", 0.3333, 0.5, 0.3299], ["H", 0.5, 0.8333, 0.3299], ["H", 0.6667, 0.6667, 0.3299], ["H", 0.6667, 0.1667, 0.3299], ["H", 0.8333, 0.5, 0.3299], ["H", 0.0, 0.8333, 0.3299], ["H", 1.0, 0.3333, 0.3299], ["Ga", 0.003, 0.5032, 0.0], ["Ga", 0.1632, 0.8301, 0.9996], ["Ga", 0.9966, 0.9991, 0.9999], ["Ga", 0.165, 0.334, 0.0069], ["Ga", 0.3326, 0.6699, 0.9979], ["Ga", 0.3331, 0.1659, 0.0008], ["Ga", 0.4993, 0.4994, 0.9997], ["Ga", 0.6585, 0.8355, 0.0014], ["Ga", 0.492, 0.0001, 0.9997], ["Ga", 0.6638, 0.3381, 0.9953], ["Ga", 0.8315, 0.6659, 0.0013], ["Ga", 0.8277, 0.1639, 0.9989], ["N", 0.1677, 0.6671, 0.0139], ["N", 0.3268, 0.9978, 0.0144], ["N", 0.1642, 0.1662, 0.0134], ["N", 0.3319, 0.5021, 0.0132], ["N", 0.4934, 0.8346, 0.0143], ["N", 0.4993, 0.3342, 0.0135], ["N", 0.6629, 0.6672, 0.0135], ["N", 0.8307, 0.0018, 0.0137], ["N", 0.663, 0.1699, 0.0113], ["N", 0.8328, 0.4979, 0.0124], ["N", 0.9987, 0.8339, 0.0136], ["N", 0.9957, 0.3313, 0.013], ["Ga", 0.1677, 0.6674, 0.0533], ["Ga", 0.3326, 0.9989, 0.0536], ["Ga", 0.1666, 0.1648, 0.0541], ["Ga", 0.3354, 0.5028, 0.0538], ["Ga", 0.4987, 0.8337, 0.0535], ["Ga", 0.501, 0.3336, 0.053], ["Ga", 0.6662, 0.6668, 0.0535], ["Ga", 0.833, 0.0005, 0.0534], ["Ga", 0.6655, 0.1675, 0.0521], ["Ga", 0.8324, 0.4988, 0.0528], ["Ga", 0.0006, 0.8334, 0.0534], ["Ga", 0.9975, 0.333, 0.054], ["N", 0.0, 0.5, 0.0667], ["N", 0.1667, 0.8333, 0.0667], ["N", 0.0, 0.0, 0.0667], ["N", 0.1667, 0.3333, 0.0667], ["N", 0.3333, 0.6667, 0.0667], ["N", 0.3333, 0.1667, 0.0667], ["N", 0.5, 0.5, 0.0667], ["N", 0.6667, 0.8333, 0.0667], ["N", 0.5, 0.0, 0.0667], ["N", 0.6667, 0.3333, 0.0667], ["N", 0.8333, 0.6667, 0.0667], ["N", 0.8333, 0.1667, 0.0667], ["Ga", 0.0, 0.5, 0.107], ["Ga", 0.1667, 0.8333, 0.107], ["Ga", 0.0, 0.0, 0.107], ["Ga", 0.1667, 0.3333, 0.107], ["Ga", 0.3333, 0.6667, 0.107], ["Ga", 0.3333, 0.1667, 0.107], ["Ga", 0.5, 0.5, 0.107], ["Ga", 0.6667, 0.8333, 0.107], ["Ga", 0.5, 0.0, 0.107], ["Ga", 0.6667, 0.3333, 0.107], ["Ga", 0.8333, 0.6667, 0.107], ["Ga", 0.8333, 0.1667, 0.107], ["N", 0.1667, 0.6667, 0.1202], ["N", 0.3333, 1.0, 0.1202], ["N", 0.1667, 0.1667, 0.1202], ["N", 0.3333, 0.5, 0.1202], ["N", 0.5, 0.8333, 0.1202], ["N", 0.5, 0.3333, 0.1202], ["N", 0.6667, 0.6667, 0.1202], ["N", 0.8333, 1.0, 0.1202], ["N", 0.6667, 0.1667, 0.1202], ["N", 0.8333, 0.5, 0.1202], ["N", 0.0, 0.8333, 0.1202], ["N", 1.0, 0.3333, 0.1202], ["Ga", 0.1667, 0.6667, 0.1606], ["Ga", 0.3333, 1.0, 0.1606], ["Ga", 0.1667, 0.1667, 0.1606], ["Ga", 0.3333, 0.5, 0.1606], ["Ga", 0.5, 0.8333, 0.1606], ["Ga", 0.5, 0.3333, 0.1606], ["Ga", 0.6667, 0.6667, 0.1606], ["Ga", 0.8333, 1.0, 0.1606], ["Ga", 0.6667, 0.1667, 0.1606], ["Ga", 0.8333, 0.5, 0.1606], ["Ga", 0.0, 0.8333, 0.1606], ["Ga", 1.0, 0.3333, 0.1606], ["N", 0.0, 0.5, 0.1738], ["N", 0.1667, 0.8333, 0.1738], ["N", 0.0, 0.0, 0.1738], ["N", 0.1667, 0.3333, 0.1738], ["N", 0.3333, 0.6667, 0.1738], ["N", 0.3333, 0.1667, 0.1738], ["N", 0.5, 0.5, 0.1738], ["N", 0.6667, 0.8333, 0.1738], ["N", 0.5, 0.0, 0.1738], ["N", 0.6667, 0.3333, 0.1738], ["N", 0.8333, 0.6667, 0.1738], ["N", 0.8333, 0.1667, 0.1738], ["Ga", 0.0, 0.5, 0.2141], ["Ga", 0.1667, 0.8333, 0.2141], ["Ga", 0.0, 0.0, 0.2141], ["Ga", 0.1667, 0.3333, 0.2141], ["Ga", 0.3333, 0.6667, 0.2141], ["Ga", 0.3333, 0.1667, 0.2141], ["Ga", 0.5, 0.5, 0.2141], ["Ga", 0.6667, 0.8333, 0.2141], ["Ga", 0.5, 0.0, 0.2141], ["Ga", 0.6667, 0.3333, 0.2141], ["Ga", 0.8333, 0.6667, 0.2141], ["Ga", 0.8333, 0.1667, 0.2141], ["N", 0.1667, 0.6667, 0.2273], ["N", 0.3333, 1.0, 0.2273], ["N", 0.1667, 0.1667, 0.2273], ["N", 0.3333, 0.5, 0.2273], ["N", 0.5, 0.8333, 0.2273], ["N", 0.5, 0.3333, 0.2273], ["N", 0.6667, 0.6667, 0.2273], ["N", 0.8333, 1.0, 0.2273], ["N", 0.6667, 0.1667, 0.2273], ["N", 0.8333, 0.5, 0.2273], ["N", 0.0, 0.8333, 0.2273], ["N", 1.0, 0.3333, 0.2273], ["H", 0.3333, 1.0, 0.2483], ["H", 0.1667, 0.1667, 0.2483], ["H", 0.3333, 0.5, 0.2483], ["H", 0.5, 0.8333, 0.2483], ["H", 0.6667, 0.6667, 0.2483], ["H", 0.6667, 0.1667, 0.2483], ["H", 0.8333, 0.5, 0.2483], ["H", 0.0, 0.8333, 0.2483], ["H", 1.0, 0.3333, 0.2483], ["O", 0.7772, 0.1164, 0.618], ["O", 0.2395, 0.782, 0.6644], ["O", 0.5156, 0.7196, 0.7127], ["Nb", 0.1762, 0.5125, 0.6371], ["N", 0.1181, 0.1716, 0.87], ["N", 0.5214, 0.3535, 0.8309], ["Sn", 0.4022, 0.7805, 0.6867], ["Nb", 0.038, 0.0604, 0.9033], ["N", 0.7981, 0.9876, 0.7238], ["Sn", 0.8172, 0.9705, 0.637], ["O", 0.8695, 0.4818, 0.7452], ["N", 0.7544, 0.5791, 0.7987], ["Nb", 0.0182, 0.0331, 0.8414], ["Nb", 0.8981, 0.1451, 0.6978], ["N", 0.6452, 0.846, 0.9631], ["O", 0.9191, 0.1141, 0.8231], ["O", 0.3127, 0.831, 0.9205], ["Nb", 0.3033, 0.9976, 0.9383], ["Sn", 0.5659, 0.329, 0.6954], ["Sn", 0.9972, 0.3109, 0.8059], ["N", 0.5041, 0.1945, 0.6622], ["O", 0.1843, 0.0679, 0.8231], ["O", 0.4212, 0.1404, 0.9141], ["Nb", 0.379, 0.4248, 0.8133], ["O", 0.7313, 0.8735, 0.7857], ["Nb", 0.2084, 0.1565, 0.7007], ["O", 0.4695, 0.476, 0.9623], ["N", 0.3429, 0.6756, 0.9592], ["O", 0.3087, 0.65, 0.6148], ["O", 0.7684, 0.1501, 0.8671], ["O", 0.0713, 0.4807, 0.6731], ["Sn", 0.4371, 0.2128, 0.7579], ["O", 0.7072, 0.8758, 0.8463], ["Nb", 0.7017, 0.7871, 0.7098], ["O", 0.1633, 0.8132, 0.9617], ["O", 0.0459, 0.5212, 0.9635], ["O", 0.0286, 0.2268, 0.9155], ["O", 0.4935, 0.9509, 0.6627], ["O", 0.1637, 0.3467, 0.6202], ["O", 0.1374, 0.9758, 0.7153], ["O", 0.029, 0.5035, 0.6175], ["O", 0.8276, 0.6783, 0.9638], ["N", 0.6062, 0.4283, 0.9076], ["O", 0.9473, 0.9117, 0.8728], ["O", 0.0305, 0.0437, 0.77], ["Sn", 0.7857, 0.5343, 0.931], ["Sn", 0.2009, 0.8585, 0.7355], ["Nb", 0.5092, 0.8539, 0.9375], ["N", 0.0635, 0.7687, 0.7689], ["O", 0.3588, 0.8448, 0.7212], ["N", 0.8554, 0.3507, 0.8226], ["Sn", 0.7159, 0.7321, 0.818], ["O", 0.5079, 0.6146, 0.8099], ["Nb", 0.5563, 0.6262, 0.6506], ["O", 0.0594, 0.6755, 0.7127], ["N", 0.309, 0.0126, 0.7672], ["O", 0.9849, 0.6183, 0.9183], ["O", 0.1368, 0.9815, 0.9191], ["O", 0.2076, 0.5361, 0.9124], ["O", 0.972, 0.0882, 0.6684], ["N", 0.3222, 0.1947, 0.6152], ["Nb", 0.6978, 0.4001, 0.8153], ["Sn", 0.8124, 0.8415, 0.9463], ["O", 0.8408, 0.3279, 0.9074], ["O", 0.0821, 0.2073, 0.7159], ["Sn", 0.6884, 0.039, 0.8297], ["O", 0.7531, 0.4319, 0.8587], ["N", 0.5472, 0.4759, 0.6711], ["O", 0.838, 0.1842, 0.9609], ["O", 0.6695, 0.8015, 0.6162], ["Nb", 0.3128, 0.9498, 0.6454], ["O", 0.194, 0.8666, 0.6157], ["Sn", 0.6395, 0.1428, 0.6427], ["O", 0.3693, 0.4408, 0.858], ["Sn", 0.862, 0.641, 0.7626], ["N", 0.8641, 0.1915, 0.7727], ["N", 0.3304, 0.3638, 0.9159], ["O", 0.2445, 0.2788, 0.6684], ["O", 0.2055, 0.0323, 0.6624], ["N", 0.8327, 0.976, 0.9118], ["O", 0.7812, 0.7117, 0.9148], ["Nb", 0.8223, 0.1629, 0.9233], ["N", 0.7381, 0.7494, 0.6722], ["O", 0.6301, 0.035, 0.9199], ["O", 0.0558, 0.4072, 0.8651], ["O", 0.4553, 0.9777, 0.9625], ["N", 0.3353, 0.1485, 0.9628], ["Sn", 0.2004, 0.3766, 0.8851], ["N", 0.5277, 0.7342, 0.9098], ["Nb", 0.8568, 0.017, 0.7636], ["Sn", 0.1286, 0.9514, 0.7892], ["O", 0.7744, 0.1612, 0.6737], ["O", 0.4737, 0.0243, 0.6158], ["O", 0.3725, 0.6136, 0.6632], ["O", 0.5991, 0.23, 0.7293], ["O", 0.9078, 0.3103, 0.7181], ["Sn", 0.5562, 0.4424, 0.869], ["N", 0.1982, 0.3936, 0.8088], ["O", 0.7655, 0.7015, 0.7358], ["O", 0.9822, 0.9976, 0.9627], ["O", 0.6305, 0.277, 0.7819], ["N", 0.9985, 0.0228, 0.6171], ["Sn", 0.7105, 0.798, 0.8854], ["N", 0.5275, 0.5182, 0.6165], ["O", 0.4005, 0.3391, 0.7809], ["N", 0.685, 0.85, 0.6691], ["O", 0.7835, 0.4528, 0.6894], ["N", 0.6482, 0.3677, 0.9573], ["N", 0.3824, 0.2596, 0.7193], ["Nb", 0.957, 0.4955, 0.7011], ["Sn", 0.767, 0.2778, 0.7521], ["Nb", 0.4631, 0.3113, 0.9359], ["O", 0.6676, 0.3211, 0.6167], ["Nb", 0.8636, 0.3443, 0.8656], ["O", 0.6828, 0.6449, 0.858], ["Sn", 0.5083, 0.3425, 0.6345], ["Nb", 0.1509, 0.65, 0.9353], ["O", 0.933, 0.8595, 0.817], ["Sn", 0.3881, 0.5533, 0.9333], ["Nb", 0.1672, 0.1557, 0.6371]]}, "structure_after_r2scan": {"lattice_angstrom": [[9.567, 5.524, 0.0], [-9.567, 5.524, 0.0], [0.0, 0.0, 48.523]], "sites_fractional": [["Ga", 0.0035, 0.5022, 0.5793], ["Ga", 0.1701, 0.8376, 0.5783], ["Ga", 0.9977, 0.0044, 0.5796], ["Ga", 0.1663, 0.3346, 0.5796], ["Ga", 0.3321, 0.6671, 0.5775], ["Ga", 0.3328, 0.1699, 0.5772], ["Ga", 0.503, 0.5038, 0.5793], ["Ga", 0.6656, 0.8318, 0.58], ["Ga", 0.4956, 0.0021, 0.5784], ["Ga", 0.6666, 0.3306, 0.5784], ["Ga", 0.8307, 0.6675, 0.5723], ["Ga", 0.8253, 0.1602, 0.5787], ["N", 0.1653, 0.669, 0.5649], ["N", 0.3319, 0.0031, 0.564], ["N", 0.1641, 0.1691, 0.5648], ["N", 0.333, 0.4992, 0.5654], ["N", 0.5001, 0.8353, 0.5662], ["N", 0.5032, 0.3365, 0.5649], ["N", 0.6661, 0.6691, 0.5638], ["N", 0.8301, 0.9977, 0.565], ["N", 0.6644, 0.1654, 0.5645], ["N", 0.8354, 0.5008, 0.5661], ["N", 0.0004, 0.8361, 0.5662], ["N", 0.9962, 0.3307, 0.5667], ["Ga", 0.1666, 0.6671, 0.5248], ["Ga", 0.3339, 0.0009, 0.5244], ["Ga", 0.1663, 0.1674, 0.5249], ["Ga", 0.3331, 0.4992, 0.5252], ["Ga", 0.5006, 0.8341, 0.5254], ["Ga", 0.5005, 0.3339, 0.525], ["Ga", 0.6648, 0.6671, 0.5239], ["Ga", 0.8327, 0.9994, 0.5251], ["Ga", 0.6663, 0.166, 0.5247], ["Ga", 0.8336, 0.4985, 0.5245], ["Ga", 0.0019, 0.8358, 0.5247], ["Ga", 0.9996, 0.3322, 0.5256], ["N", 0.0, 0.5, 0.5115], ["N", 0.1667, 0.8333, 0.5115], ["N", 0.0, 0.0, 0.5115], ["N", 0.1667, 0.3333, 0.5115], ["N", 0.3333, 0.6667, 0.5115], ["N", 0.3333, 0.1667, 0.5115], ["N", 0.5, 0.5, 0.5115], ["N", 0.6667, 0.8333, 0.5115], ["N", 0.5, 0.0, 0.5115], ["N", 0.6667, 0.3333, 0.5115], ["N", 0.8333, 0.6667, 0.5115], ["N", 0.8333, 0.1667, 0.5115], ["Ga", 0.0, 0.5, 0.4712], ["Ga", 0.1667, 0.8333, 0.4712], ["Ga", 0.0, 0.0, 0.4712], ["Ga", 0.1667, 0.3333, 0.4712], ["Ga", 0.3333, 0.6667, 0.4712], ["Ga", 0.3333, 0.1667, 0.4712], ["Ga", 0.5, 0.5, 0.4712], ["Ga", 0.6667, 0.8333, 0.4712], ["Ga", 0.5, 0.0, 0.4712], ["Ga", 0.6667, 0.3333, 0.4712], ["Ga", 0.8333, 0.6667, 0.4712], ["Ga", 0.8333, 0.1667, 0.4712], ["N", 0.1667, 0.6667, 0.458], ["N", 0.3333, 1.0, 0.458], ["N", 0.1667, 0.1667, 0.458], ["N", 0.3333, 0.5, 0.458], ["N", 0.5, 0.8333, 0.458], ["N", 0.5, 0.3333, 0.458], ["N", 0.6667, 0.6667, 0.458], ["N", 0.8333, 1.0, 0.458], ["N", 0.6667, 0.1667, 0.458], ["N", 0.8333, 0.5, 0.458], ["N", 0.0, 0.8333, 0.458], ["N", 1.0, 0.3333, 0.458], ["Ga", 0.1667, 0.6667, 0.4177], ["Ga", 0.3333, 1.0, 0.4177], ["Ga", 0.1667, 0.1667, 0.4177], ["Ga", 0.3333, 0.5, 0.4177], ["Ga", 0.5, 0.8333, 0.4177], ["Ga", 0.5, 0.3333, 0.4177], ["Ga", 0.6667, 0.6667, 0.4177], ["Ga", 0.8333, 1.0, 0.4177], ["Ga", 0.6667, 0.1667, 0.4177], ["Ga", 0.8333, 0.5, 0.4177], ["Ga", 0.0, 0.8333, 0.4177], ["Ga", 1.0, 0.3333, 0.4177], ["N", 0.0, 0.5, 0.4045], ["N", 0.1667, 0.8333, 0.4045], ["N", 0.0, 0.0, 0.4045], ["N", 0.1667, 0.3333, 0.4045], ["N", 0.3333, 0.6667, 0.4045], ["N", 0.3333, 0.1667, 0.4045], ["N", 0.5, 0.5, 0.4045], ["N", 0.6667, 0.8333, 0.4045], ["N", 0.5, 0.0, 0.4045], ["N", 0.6667, 0.3333, 0.4045], ["N", 0.8333, 0.6667, 0.4045], ["N", 0.8333, 0.1667, 0.4045], ["Ga", 0.0, 0.5, 0.3641], ["Ga", 0.1667, 0.8333, 0.3641], ["Ga", 0.0, 0.0, 0.3641], ["Ga", 0.1667, 0.3333, 0.3641], ["Ga", 0.3333, 0.6667, 0.3641], ["Ga", 0.3333, 0.1667, 0.3641], ["Ga", 0.5, 0.5, 0.3641], ["Ga", 0.6667, 0.8333, 0.3641], ["Ga", 0.5, 0.0, 0.3641], ["Ga", 0.6667, 0.3333, 0.3641], ["Ga", 0.8333, 0.6667, 0.3641], ["Ga", 0.8333, 0.1667, 0.3641], ["N", 0.1667, 0.6667, 0.3509], ["N", 0.3333, 1.0, 0.3509], ["N", 0.1667, 0.1667, 0.3509], ["N", 0.3333, 0.5, 0.3509], ["N", 0.5, 0.8333, 0.3509], ["N", 0.5, 0.3333, 0.3509], ["N", 0.6667, 0.6667, 0.3509], ["N", 0.8333, 1.0, 0.3509], ["N", 0.6667, 0.1667, 0.3509], ["N", 0.8333, 0.5, 0.3509], ["N", 0.0, 0.8333, 0.3509], ["N", 1.0, 0.3333, 0.3509], ["H", 0.3333, 1.0, 0.3299], ["H", 0.1667, 0.1667, 0.3299], ["H", 0.3333, 0.5, 0.3299], ["H", 0.5, 0.8333, 0.3299], ["H", 0.6667, 0.6667, 0.3299], ["H", 0.6667, 0.1667, 0.3299], ["H", 0.8333, 0.5, 0.3299], ["H", 0.0, 0.8333, 0.3299], ["H", 1.0, 0.3333, 0.3299], ["Ga", 0.0066, 0.5038, 0.9997], ["Ga", 0.1661, 0.8296, 0.9993], ["Ga", 0.0004, 0.9986, 0.9998], ["Ga", 0.167, 0.3331, 0.0061], ["Ga", 0.3357, 0.6679, 0.9972], ["Ga", 0.3359, 0.1654, 0.0003], ["Ga", 0.4995, 0.496, 0.9982], ["Ga", 0.6618, 0.8337, 0.001], ["Ga", 0.495, 0.9979, 0.9999], ["Ga", 0.6701, 0.3368, 0.9966], ["Ga", 0.834, 0.6646, 0.001], ["Ga", 0.8318, 0.1634, 0.9988], ["N", 0.1717, 0.6672, 0.0135], ["N", 0.3297, 0.9972, 0.0139], ["N", 0.1676, 0.1662, 0.013], ["N", 0.3351, 0.5005, 0.0125], ["N", 0.4962, 0.8325, 0.0139], ["N", 0.503, 0.3339, 0.0129], ["N", 0.6639, 0.6637, 0.0127], ["N", 0.8341, 0.0007, 0.0134], ["N", 0.6664, 0.1677, 0.0114], ["N", 0.8368, 0.4984, 0.0126], ["N", 0.0014, 0.8326, 0.0133], ["N", 0.9985, 0.3317, 0.0128], ["Ga", 0.1682, 0.6676, 0.0531], ["Ga", 0.3327, 0.9988, 0.0534], ["Ga", 0.1669, 0.1649, 0.0539], ["Ga", 0.3359, 0.5028, 0.0535], ["Ga", 0.499, 0.8333, 0.0534], ["Ga", 0.5012, 0.3339, 0.0528], ["Ga", 0.6661, 0.6662, 0.053], ["Ga", 0.8333, 0.0003, 0.0533], ["Ga", 0.6661, 0.1671, 0.0523], ["Ga", 0.8332, 0.4991, 0.0529], ["Ga", 0.0008, 0.8331, 0.0533], ["Ga", 0.9979, 0.3331, 0.0537], ["N", 0.0, 0.5, 0.0667], ["N", 0.1667, 0.8333, 0.0667], ["N", 0.0, 0.0, 0.0667], ["N", 0.1667, 0.3333, 0.0667], ["N", 0.3333, 0.6667, 0.0667], ["N", 0.3333, 0.1667, 0.0667], ["N", 0.5, 0.5, 0.0667], ["N", 0.6667, 0.8333, 0.0667], ["N", 0.5, 0.0, 0.0667], ["N", 0.6667, 0.3333, 0.0667], ["N", 0.8333, 0.6667, 0.0667], ["N", 0.8333, 0.1667, 0.0667], ["Ga", 0.0, 0.5, 0.107], ["Ga", 0.1667, 0.8333, 0.107], ["Ga", 0.0, 0.0, 0.107], ["Ga", 0.1667, 0.3333, 0.107], ["Ga", 0.3333, 0.6667, 0.107], ["Ga", 0.3333, 0.1667, 0.107], ["Ga", 0.5, 0.5, 0.107], ["Ga", 0.6667, 0.8333, 0.107], ["Ga", 0.5, 0.0, 0.107], ["Ga", 0.6667, 0.3333, 0.107], ["Ga", 0.8333, 0.6667, 0.107], ["Ga", 0.8333, 0.1667, 0.107], ["N", 0.1667, 0.6667, 0.1202], ["N", 0.3333, 1.0, 0.1202], ["N", 0.1667, 0.1667, 0.1202], ["N", 0.3333, 0.5, 0.1202], ["N", 0.5, 0.8333, 0.1202], ["N", 0.5, 0.3333, 0.1202], ["N", 0.6667, 0.6667, 0.1202], ["N", 0.8333, 1.0, 0.1202], ["N", 0.6667, 0.1667, 0.1202], ["N", 0.8333, 0.5, 0.1202], ["N", 0.0, 0.8333, 0.1202], ["N", 1.0, 0.3333, 0.1202], ["Ga", 0.1667, 0.6667, 0.1606], ["Ga", 0.3333, 1.0, 0.1606], ["Ga", 0.1667, 0.1667, 0.1606], ["Ga", 0.3333, 0.5, 0.1606], ["Ga", 0.5, 0.8333, 0.1606], ["Ga", 0.5, 0.3333, 0.1606], ["Ga", 0.6667, 0.6667, 0.1606], ["Ga", 0.8333, 1.0, 0.1606], ["Ga", 0.6667, 0.1667, 0.1606], ["Ga", 0.8333, 0.5, 0.1606], ["Ga", 0.0, 0.8333, 0.1606], ["Ga", 1.0, 0.3333, 0.1606], ["N", 0.0, 0.5, 0.1738], ["N", 0.1667, 0.8333, 0.1738], ["N", 0.0, 0.0, 0.1738], ["N", 0.1667, 0.3333, 0.1738], ["N", 0.3333, 0.6667, 0.1738], ["N", 0.3333, 0.1667, 0.1738], ["N", 0.5, 0.5, 0.1738], ["N", 0.6667, 0.8333, 0.1738], ["N", 0.5, 0.0, 0.1738], ["N", 0.6667, 0.3333, 0.1738], ["N", 0.8333, 0.6667, 0.1738], ["N", 0.8333, 0.1667, 0.1738], ["Ga", 0.0, 0.5, 0.2141], ["Ga", 0.1667, 0.8333, 0.2141], ["Ga", 0.0, 0.0, 0.2141], ["Ga", 0.1667, 0.3333, 0.2141], ["Ga", 0.3333, 0.6667, 0.2141], ["Ga", 0.3333, 0.1667, 0.2141], ["Ga", 0.5, 0.5, 0.2141], ["Ga", 0.6667, 0.8333, 0.2141], ["Ga", 0.5, 0.0, 0.2141], ["Ga", 0.6667, 0.3333, 0.2141], ["Ga", 0.8333, 0.6667, 0.2141], ["Ga", 0.8333, 0.1667, 0.2141], ["N", 0.1667, 0.6667, 0.2273], ["N", 0.3333, 1.0, 0.2273], ["N", 0.1667, 0.1667, 0.2273], ["N", 0.3333, 0.5, 0.2273], ["N", 0.5, 0.8333, 0.2273], ["N", 0.5, 0.3333, 0.2273], ["N", 0.6667, 0.6667, 0.2273], ["N", 0.8333, 1.0, 0.2273], ["N", 0.6667, 0.1667, 0.2273], ["N", 0.8333, 0.5, 0.2273], ["N", 0.0, 0.8333, 0.2273], ["N", 1.0, 0.3333, 0.2273], ["H", 0.3333, 1.0, 0.2483], ["H", 0.1667, 0.1667, 0.2483], ["H", 0.3333, 0.5, 0.2483], ["H", 0.5, 0.8333, 0.2483], ["H", 0.6667, 0.6667, 0.2483], ["H", 0.6667, 0.1667, 0.2483], ["H", 0.8333, 0.5, 0.2483], ["H", 0.0, 0.8333, 0.2483], ["H", 1.0, 0.3333, 0.2483], ["O", 0.7731, 0.1098, 0.6157], ["O", 0.2406, 0.7689, 0.6631], ["O", 0.5139, 0.7072, 0.7119], ["Nb", 0.1762, 0.5108, 0.6376], ["N", 0.1012, 0.1643, 0.8672], ["N", 0.5182, 0.3547, 0.8351], ["Sn", 0.4016, 0.7703, 0.6867], ["Nb", 0.0454, 0.0592, 0.9023], ["N", 0.8002, 0.9721, 0.726], ["Sn", 0.8208, 0.979, 0.6404], ["O", 0.8659, 0.4671, 0.7446], ["N", 0.7462, 0.5599, 0.7996], ["Nb", 0.0005, 0.0106, 0.8417], ["Nb", 0.9052, 0.1283, 0.7011], ["N", 0.6525, 0.8421, 0.9627], ["O", 0.9211, 0.0999, 0.8172], ["O", 0.321, 0.8304, 0.9202], ["Nb", 0.3121, 0.9984, 0.938], ["Sn", 0.5615, 0.317, 0.6958], ["Sn", 0.9935, 0.3049, 0.806], ["N", 0.5108, 0.1841, 0.6621], ["O", 0.1707, 0.0502, 0.8235], ["O", 0.4462, 0.1391, 0.9153], ["Nb", 0.3714, 0.422, 0.8116], ["O", 0.7288, 0.8547, 0.7856], ["Nb", 0.2017, 0.137, 0.7009], ["O", 0.468, 0.4631, 0.96], ["N", 0.3484, 0.6687, 0.9581], ["O", 0.3108, 0.6473, 0.6148], ["O", 0.7846, 0.1465, 0.8697], ["O", 0.068, 0.47, 0.6727], ["Sn", 0.4318, 0.1975, 0.7589], ["O", 0.7526, 0.8911, 0.8464], ["Nb", 0.7005, 0.7705, 0.7121], ["O", 0.1725, 0.8148, 0.9611], ["O", 0.0475, 0.5237, 0.9629], ["O", 0.0424, 0.2304, 0.9146], ["O", 0.4957, 0.9363, 0.6616], ["O", 0.1665, 0.3475, 0.6199], ["O", 0.131, 0.9571, 0.7147], ["O", 0.0315, 0.5041, 0.6171], ["O", 0.8338, 0.6743, 0.9632], ["N", 0.6241, 0.4273, 0.9064], ["O", 0.9601, 0.8999, 0.8744], ["O", 0.0283, 0.0214, 0.7686], ["Sn", 0.8001, 0.539, 0.9293], ["Sn", 0.1954, 0.8423, 0.7362], ["Nb", 0.516, 0.8527, 0.9377], ["N", 0.0601, 0.7506, 0.7691], ["O", 0.3559, 0.8384, 0.7199], ["N", 0.8189, 0.2931, 0.8231], ["Sn", 0.7118, 0.7171, 0.8189], ["O", 0.5076, 0.6094, 0.8076], ["Nb", 0.5612, 0.6209, 0.6519], ["O", 0.0595, 0.6605, 0.7125], ["N", 0.3015, 0.9964, 0.7671], ["O", 0.9988, 0.6216, 0.9164], ["O", 0.1571, 0.9917, 0.9169], ["O", 0.212, 0.5324, 0.9116], ["O", 0.9822, 0.0633, 0.6728], ["N", 0.3262, 0.196, 0.6155], ["Nb", 0.6858, 0.385, 0.8188], ["Sn", 0.8215, 0.8411, 0.9464], ["O", 0.8491, 0.329, 0.9079], ["O", 0.0825, 0.1968, 0.7181], ["Sn", 0.7034, 0.0537, 0.8314], ["O", 0.7787, 0.4459, 0.8563], ["N", 0.5379, 0.4557, 0.6707], ["O", 0.8486, 0.1783, 0.9605], ["O", 0.6766, 0.8103, 0.6173], ["Nb", 0.3166, 0.9413, 0.6455], ["O", 0.1966, 0.866, 0.6157], ["Sn", 0.6436, 0.1335, 0.6429], ["O", 0.3413, 0.4368, 0.8525], ["Sn", 0.8576, 0.6226, 0.7645], ["N", 0.8709, 0.1906, 0.7702], ["N", 0.3616, 0.3861, 0.9053], ["O", 0.237, 0.2692, 0.6692], ["O", 0.2146, 0.0275, 0.6624], ["N", 0.8433, 0.9759, 0.9119], ["O", 0.7908, 0.7131, 0.9143], ["Nb", 0.831, 0.1593, 0.9231], ["N", 0.7375, 0.7234, 0.6747], ["O", 0.6396, 0.0346, 0.9204], ["O", 0.0557, 0.4128, 0.8615], ["O", 0.464, 0.9761, 0.9625], ["N", 0.3451, 0.1506, 0.9622], ["Sn", 0.1901, 0.3738, 0.8831], ["N", 0.5365, 0.7412, 0.9087], ["Nb", 0.8587, 0.0084, 0.7668], ["Sn", 0.1216, 0.9311, 0.7905], ["O", 0.7869, 0.1208, 0.6682], ["O", 0.4758, 0.0211, 0.6157], ["O", 0.3734, 0.6062, 0.663], ["O", 0.5959, 0.2194, 0.7293], ["O", 0.8888, 0.287, 0.7152], ["Sn", 0.5107, 0.4339, 0.8736], ["N", 0.1982, 0.4008, 0.8023], ["O", 0.7559, 0.6748, 0.7369], ["O", 0.9949, 0.9931, 0.9624], ["O", 0.6216, 0.2655, 0.7823], ["N", 0.9988, 0.0304, 0.6181], ["Sn", 0.7188, 0.7979, 0.8857], ["N", 0.5412, 0.5189, 0.6169], ["O", 0.3995, 0.3268, 0.7811], ["N", 0.6965, 0.827, 0.6698], ["O", 0.7815, 0.4415, 0.688], ["N", 0.6671, 0.3643, 0.9575], ["N", 0.3751, 0.2378, 0.7189], ["Nb", 0.951, 0.4809, 0.7012], ["Sn", 0.7582, 0.2653, 0.7535], ["Nb", 0.4985, 0.3093, 0.9376], ["O", 0.6718, 0.3157, 0.6163], ["Nb", 0.8645, 0.3435, 0.8674], ["O", 0.6549, 0.634, 0.8591], ["Sn", 0.5153, 0.3375, 0.6348], ["Nb", 0.1603, 0.6514, 0.9353], ["O", 0.9296, 0.8367, 0.8164], ["Sn", 0.3972, 0.5517, 0.9305], ["Nb", 0.1715, 0.1523, 0.6382]]}, "definitions": "The barrier for holes is the channel's valence edge less the insulator's, and that for electrons is the insulator's conduction edge less the channel's. By our own rule, the glass's valence edge passes over one filled level for every 20 anions, which in oxides usually puts it 0.2 to 0.7 eV under the highest, and with nitrogen can put it further. Its conduction edge passes over up to as many empty levels that are spread over fewer than ten atoms.", "run_times": ["r²SCAN and HSE06 on the channel's crystal (4 atoms): 11 s on 16 vCPUs (Intel Xeon).", "melt, quench and vibrations of the glass with PET-MAD, 6 runs (106 atoms): 1,125 to 1,797 s each on 4 vCPUs (AMD EPYC, Intel Xeon).", "r²SCAN relaxation of the glass in the DFT code, 6 runs (106 atoms): 286 to 927 s each on 16 vCPUs (AMD EPYC, Intel Xeon).", "levels of the glass in the DFT code, once with HSE06 and twice with dielectric-dependent PBE0, 6 runs (106 atoms): 272 to 722 s each on 16 vCPUs (AMD EPYC, Intel Xeon).", "melt and quench of the insulator on the channel with PET-MAD, 10 runs (288 atoms): 633 to 1,055 s each on 16 vCPUs (AMD EPYC, Intel Xeon).", "r²SCAN relaxation of the stack in the DFT code, 10 runs (378 atoms): 622 to 1,658 s each on 16 vCPUs (AMD EPYC, Intel Xeon)."]}